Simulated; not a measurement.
{"molecule": "HfCl2(NEtMe)", "what": "The cross section and rate for the ionisation of dichloro(ethylmethylamido)hafnium by electrons, with its polarisability, in the gas", "formula": "C3H8Cl2HfN", "ligands": {"NEtMe": "ethylmethylamido"}, "about": "Each species is calculated as one molecule in vacuum, in its lowest form found. Molecules are chosen to fill series, and some have never been made.", "series": ["The ions of MCl2(NEtMe), in the gas", "The ions of HfCl2X, in the gas", "The ions of HfClₙ(NEtMe), in the gas", "The ions of HfCl₃₋ₙ(NEtMe)ₙ, in the gas"], "method": {"structure": "The lowest form found of the neutral, a doublet, from starts that the learned potential OrbMol-v2 proposed. It was relaxed in ωB97X-D3(BJ), in PySCF.", "cross_section": "The binary-encounter-Bethe (BEB) model of Kim and Rudd (Phys. Rev. A 50, 3954), a formula with no fitted constant, on the binding and kinetic energies of Hartree–Fock orbitals from PySCF 2.15.1. Those are in def2-TZVP. The level with the largest share (100%) of the orbital that ωB97X-D3(BJ)'s ion lacks is moved to ωB97M-V's vertical ionisation energy, as is any that lies above that, and the others keep Hartree–Fock's energies, which are often too deep. The rates depend strongly on those levels, so they're rougher than the peak. It's the total over all the ions that a collision gives, but leaves out excitation followed by autoionisation. Orbitals of like energies are listed together. Atoms beyond Ne have that basis uncontracted, and SBKJC core potentials, after Huo and Kim (Chem. Phys. Lett. 319, 576). Ionisation from those cores is left out.", "on_G₀W₀'s_levels": "The same sum, on ωB97X-D3(BJ)'s orbitals in that basis, with their binding energies from PySCF's G₀W₀ (density-fitted, by analytic continuation), and with no level moved. Each estimates a band of the photoelectron spectrum, without spin–orbit coupling, though beyond about 20 eV a real band often breaks up into satellites. Levels that DFT puts deeper than 40 eV only keep DFT's energies, and are marked so. A level's make-up is Löwdin's, in the free atoms' orbitals. Each spin has levels of its own, which only roughly stand for the ion's multiplets.", "dipole_and_polarisability": "ωB97M-V without its VV10 term, in PySCF, with all electrons in x2c-TZVPPall and diffuse functions. The polarisability is the electronic part alone, from the dipole in small static fields."}, "checks_against_measurements": ["On 1 measured peak cross section of a transition metal's compound, BEB on Hartree–Fock's levels is off by 0.30 Å² (2.0%), but that is too few to judge. BEB on G₀W₀'s levels is off by 9.7%.", "The rates, and the cross sections away from the peak, aren't checked.", "On 23 measured first photoelectron bands of transition metals' compounds (mostly closed shells), G₀W₀ is off by a mean of 0.25 eV (2.6%) and at most 0.7 eV, which passes the limit of 5% that was set beforehand. Their deeper levels aren't checked.", "On 16 measured polarisabilities (of hydrides, halides, three metallocenes and OsO4), ωB97M-V is off by a mean of 0.31 Å³ (3.6%), which passes the limit of 6% that was set beforehand, as do its trends. It had no case like this one, so this counts as unchecked."], "vertical_ionisation_energy_eV": {"ωB97M-V": 6.94, "PBE0-D3(BJ)": 6.95, "r²SCAN-D4": 7.01, "B2GP-PLYP-D3(BJ)": 6.88, "CCSD(T)": 6.91}, "Hartree–Fock_orbitals_[binding_eV,kinetic_eV,electrons]": [[8.1, 25.3, 1, "moved to the ionisation energy"], [9.9, 37.1, 1], [10.2, 39.3, 1], [12.3, 27.1, 3], [12.5, 26.1, 1], [12.6, 22.1, 4], [13.2, 34.1, 2], [13.4, 26.4, 2], [13.9, 27.7, 3], [14.0, 35.3, 2], [14.1, 25.3, 1], [14.9, 29.4, 2], [16.0, 26.4, 2], [17.2, 31.2, 4], [17.7, 24.8, 2], [22.2, 37.5, 2], [24.6, 38.4, 2], [27.9, 36.8, 2], [28.8, 15.7, 4], [32.5, 46.4, 2], [44.3, 44.5, 1], [45.6, 42.7, 5], [82.0, 33.1, 2], [306.3, 436.0, 6], [423.2, 601.9, 2]], "BEB_cross_section_Å²": {"8 eV": 0.195, "10 eV": 0.562, "12 eV": 1.08, "15 eV": 3.07, "20 eV": 7.67, "30 eV": 14.0, "50 eV": 19.2, "70 eV": 20.2, "100 eV": 19.6, "200 eV": 15.5, "500 eV": 9.01, "1000 eV": 5.44}, "its_peak": {"eV": 72, "Å²": 20.3}, "BEB_rate_coefficient_for_Maxwellian_electrons_m³_per_s": {"kT = 2 eV": {"value": 8.1e-16, "with_the_methods'_highest_and_lowest_ionisation_energies": [7.9e-16, 8.4e-16]}, "kT = 3 eV": {"value": 5e-15, "with_the_methods'_highest_and_lowest_ionisation_energies": [4.9e-15, 5.1e-15]}, "kT = 5 eV": {"value": 2.9e-14, "with_the_methods'_highest_and_lowest_ionisation_energies": [2.9e-14, 2.9e-14]}, "kT = 10 eV": {"value": 1.4e-13, "with_the_methods'_highest_and_lowest_ionisation_energies": [1.4e-13, 1.4e-13]}}, "on_G₀W₀'s_levels": {"G₀W₀_levels_[binding_eV,kinetic_eV,electrons,make-up]": [[7.0, 25.0, 1, "67% Hf 5d, 30% Hf 6s"], [9.2, 39.1, 2, "62% N 2p"], [11.5, 29.9, 2, "70% Cl 3p"], [11.7, 26.6, 2, "84% Cl 3p"], [11.9, 22.4, 4, "90% Cl 3p"], [12.3, 33.5, 2, "32% Cl 3p, 26% C 2p"], [12.5, 26.7, 2, "82% Cl 3p"], [13.1, 34.8, 2, "48% C 2p, 20% H 1s"], [13.2, 27.0, 2, "67% Cl 3p"], [13.2, 29.3, 2, "51% C 2p, 44% H 1s"], [14.0, 29.7, 2, "47% C 2p, 30% H 1s"], [15.0, 26.9, 2, "59% C 2p, 33% H 1s"], [15.8, 31.1, 2, "52% C 2p, 20% H 1s"], [16.1, 32.5, 2, "51% C 2p, 24% N 2p"], [16.4, 25.2, 2, "57% C 2p, 24% H 1s"], [19.9, 38.3, 2, "29% H 1s, 26% C 2p"], [21.9, 39.5, 2, "39% C 2s, 32% H 1s"], [24.2, 15.7, 4, "89% Cl 3s"], [24.5, 37.8, 2, "53% C 2s, 25% H 1s"], [27.8, 47.0, 2, "40% N 2s, 29% C 2s"], [41.2, 43.2, 4, "98% Hf 5p", "DFT's"], [41.6, 42.7, 2, "96% Hf 5p", "DFT's"], [73.6, 33.6, 2, "98% Hf 5s", "DFT's"], [280.4, 435.5, 6, "99% C 1s", "DFT's"], [392.2, 601.4, 2, "100% N 1s", "DFT's"]], "BEB_cross_section_Å²": {"8 eV": 0.183, "10 eV": 0.65, "12 eV": 1.35, "15 eV": 4.19, "20 eV": 9.48, "30 eV": 16.6, "50 eV": 22.0, "70 eV": 22.9, "100 eV": 22.0, "200 eV": 17.1, "500 eV": 9.9, "1000 eV": 5.97}, "its_peak": {"eV": 70, "Å²": 22.9}, "BEB_rate_coefficient_for_Maxwellian_electrons_m³_per_s": {"kT = 2 eV": 9.8e-16, "kT = 3 eV": 6.3e-15, "kT = 5 eV": 3.6e-14, "kT = 10 eV": 1.7e-13}, "agreement": "Its first level, at 7.00 eV, is 1% above ωB97M-V's vertical ionisation energy without its spin–orbit shift. Its peak is 13% above that on Hartree–Fock's levels, and its rate at kT = 3 eV is 25% above theirs."}, "in_ωB97M-V": {"dipole_moment_D": 3.47, "mean_polarisability_Å³": 18.0}, "atoms_in_ωB97X-D3(BJ)_Å": "Hf 0.000 0.000 0.000; Cl 1.658 -1.592 -0.520; Cl 0.461 2.305 -0.075; C -2.873 1.458 1.054; C -3.021 -0.055 0.975; N -1.802 -0.704 0.519; C -1.938 -2.156 0.434; H -3.807 1.921 1.407; H -2.072 1.746 1.754; H -2.637 1.891 0.068; H -3.299 -0.456 1.968; H -3.852 -0.314 0.290; H -2.175 -2.596 1.419; H -2.735 -2.444 -0.275; H -1.001 -2.621 0.082", "run_times": ["ωB97X-D3(BJ) relaxations of a neutral species, with its vibrations, and its single points in four functionals and with spin–orbit coupling, and its ions at that structure, its Hartree–Fock orbitals and its dipole in small fields, in PySCF (15 atoms): 1,337 s on 8 vCPUs (AMD EPYC).", "ωB97X-D3(BJ) single points of a neutral and its cation, with the neutral's Hartree–Fock orbitals and G0W0 levels, in PySCF (15 atoms): 235 s on 8 vCPUs (AMD EPYC)."]}